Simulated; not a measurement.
{"formula": "CuNbO3", "space_group": "R-3c", "property": "band gap under pressure", "method": {"name": "r²SCAN, from cells of slightly less and more volume with the shape and atoms relaxed, at 0 K", "program": "dft", "known_error": "In our tests of r²SCAN on nine mostly stiff crystals without moments, the gap's dE/d ln V was on average 1.0 eV from the measured one and its dE/dP 7 meV per GPa, though a soft crystal's error per GPa can be many times that."}, "notes": ["The remaining notes are on the crystal's structure and ground state.", "r²SCAN binds monovalent Cu in oxides too weakly against divalent Cu and the metal, by about 0.1 eV for each Cu atom in our test against measurement. So it makes Cu₂O unstable against CuO and Cu, though the real one is stable.", "r²SCAN puts Cu's and Ag's filled d levels too high, so such a compound's gap is typically 0.8 to 1.5 eV too narrow, and can close."], "caution": "Some of these results are doubtful; see the notes after them.", "structure": {"cell": {"a": 5.179, "c": 14.231}, "sites": [["Cu", "6a", 0, 0, 0.25], ["Nb", "6b", 0, 0, 0], ["O", "18e", 0.3809, 0, 0.25]], "relaxed_in": "r²SCAN", "starting_structure": "a calculated one from the Open Quantum Materials Database"}, "values": {"gap_slope_with_pressure_meV_per_GPa": 3.6, "gap_slope_with_log_volume_eV": -0.82, "least_direct_gap_slope_with_log_volume_eV": -0.99, "hydrostatic_bulk_modulus_GPa": 227}, "ground_state": {"method": "r²SCAN", "program": "dft", "energy_above_hull_meV_per_atom": 81, "band_gap_eV": 0.43, "magnetic_order": "none"}, "notes_on_the_results": {"notes": ["With 2% less and more volume (steps of 0.02 in ln V), and the shape and atoms relaxed, the pressure changes by +4.72 and −4.35 GPa, which is a bulk modulus of 227 GPa. Each 1% of volume changes a by 0.26% and c by 0.48%.", "The r²SCAN gap changes by +16 meV when squeezed and by −16 meV when stretched, so dE/d ln V is −0.82 eV and dE/dP is 3.6 meV per GPa.", "The least direct gap changes by +20 meV when squeezed and by −20 meV when stretched, so its dE/d ln V is −0.99 eV and its dE/dP is 4.4 meV per GPa.", "A slope of under 1 eV in the volume is within the method's error, so even its sign is unsure.", "The remaining notes are on the crystal's structure and ground state.", "Another structure of this formula, a measured one (COD 1530352) in space group C2/m, lies 48 meV per atom below the crystal."]}, "run_times": {"this_property": ["r²SCAN relaxation in a fixed cell, 7 runs (10 atoms, 7×7×7 k-mesh): from 4 s (1 step) to 9 s (2 steps) on 16 vCPUs (AMD EPYC), summing to 49 s.", "r²SCAN single point with band energies, 3 runs (10 atoms, 6×6×6 k-mesh, bands at 42 k-points): 7 s each on 4 vCPUs (AMD EPYC), summing to 21 s.", "Together these used 14 vCPU-minutes."]}}